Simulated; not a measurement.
{"formula": "Ag2GaAlS4", "space_group": "I-4", "property": "point defect", "of": {"defect": "Mg on Al's site"}, "method": {"name": "HSE06 supercell at one k-point, with the atoms held where r²SCAN left them after a search in PBEsol, and corrected for its size", "program": "VASP 6.6.1, with our DFT code for the band gap and the permittivities, and pydefect 0.10.1 for the correction", "known_error": "Only two deep acceptors' levels were checked, which were 0.06 and 0.13 eV deeper than measured."}, "notes": ["Charges from +1 to −1 were calculated, in a supercell of 48 atoms whose images lie 10.5 Å apart. There, at one mean-value k-point, away from Γ, VASP relaxed seven defect structures with PBEsol, and then, with r²SCAN, the best at each charge that the defect held. A relaxation stops, often at its first step in the second functional, once it is predicted to gain under 4 meV more in the first or 8 meV in the second, and that gain is counted. One that runs out of steps may have up to 50 meV left. The size correction (after Kumagai and Oba) uses a static permittivity of 8.2 to 8.3 by axis.", "Each charge's spin was chosen in PBEsol, at a k-point that splits degenerate levels, so a higher one may be the true one. Only the nearest neighbours are listed, so longer bonds may be left out.", "The remaining notes are on the crystal's structure and ground state.", "r²SCAN puts Cu's and Ag's filled d levels too high, so such a compound's gap is typically 0.6 to 1.1 eV too narrow, and can close."], "caution": "Some of these results are doubtful; see the notes after them.", "structure": {"cell": {"a": 5.745, "c": 10.36}, "sites": [["Ag", "2a", 0, 0, 0], ["Ag", "2c", 0, 0.5, 0.25], ["Ga", "2b", 0, 0, 0.5], ["Al", "2d", 0, 0.5, 0.75], ["S", "8g", 0.2078, 0.2514, 0.6262]], "relaxed_in": "r²SCAN", "starting_structure": "a calculated one from the Open Quantum Materials Database"}, "values": {"host_band_gap_eV": 2.71, "stable_charges": [0, -1], "further_charges_may_be_stable": true, "transition_levels": [{"charges": "0/-1", "above_valence_band_eV": 0.39, "below_conduction_band_eV": 2.32}]}, "ground_state": {"method": "r²SCAN", "program": "our DFT code", "energy_above_hull_meV_per_atom": 1, "magnetic_order": "none"}, "notes_on_the_results": {"notes": ["VASP then ran HSE06 on three of the defect's structures and on the perfect cell, with the atoms held. Those are the states that were stable in r²SCAN or might become so, and the hybrid hasn't tested any other charge. The valence-band top is the perfect cell's highest level, moved by r²SCAN's step from its k-point to the true top, and the gap of 2.7 eV is HSE06's by our DFT code.", "A carrier is widely spread in the hybrid. In so small a cell its exchange with itself and the size correction then make its level too deep, so that isn't settled.", "A charge of +1 isn't counted, since its last carriers are probably the band's own, which only so small a cell holds near the defect.", "As the Fermi level rises through the gap, the defect's charge seems to go from +1 to 0, then −1. (+1/0) isn't settled, and came out 0.01 eV above the valence-band top and 2.69 eV below the conduction-band bottom. (0/−1) lies 0.39 eV above the valence-band top and 2.32 eV below the conduction-band bottom.", "Counting from the valence-band top, the study from r²SCAN's energies, in the same gap, has (0/−1) at 0.73 eV. Not all of that study's levels are settled.", "At a charge of −1, it has 4 S at 2.39 Å, where Al had 4 S at 2.26 Å. At a charge of 0, with one unpaired electron, it has 4 S at 2.41 Å, where Al had 4 S at 2.26 Å. At a charge of +1, with two unpaired electrons, it has 4 S at 2.42 Å, where Al had 4 S at 2.26 Å.", "At a charge of +1 a carrier has a wide orbital, which in so small a cell gains up to 0.13 eV too much by exchange with itself, so it may be bound that much less.", "HSE06 often makes so wide a gap too narrow, by a few tenths of an eV or, in the widest, by over 2 eV, so levels may lie further from one edge or both than is given, and one just inside the true gap may be missed."]}, "run_times": {"this_property": ["Our DFT code, r²SCAN single point (8 atoms, 4×4×4 k-mesh): 5 s on 4 vCPUs (Intel Xeon 6975P-C).", "Our DFT code, HSE06 single point with band energies (8 atoms, 4×4×4 k-mesh, bands at 2 k-points): 46 s on 16 vCPUs (AMD EPYC).", "Our DFT code, r²SCAN single point with band energies (8 atoms, 5×5×5 k-mesh, bands at 4 k-points): 10 s on 4 vCPUs (AMD EPYC).", "Our DFT code, r²SCAN DFPT Γ-point phonons, permittivity and Born charges with their ground state (8 atoms, 5×5×5 k-mesh, further k-points of its own for the field's response): 37 s on 16 vCPUs (AMD EPYC).", "pydefect, finite-size charge corrections, 15 runs: 2 to 3 s each on 4 vCPUs, summing to 32 s.", "Its runs, timed or not, include those on the perfect crystal, and the semilocal search for the defect's structures."]}}